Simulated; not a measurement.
{"formula": "Pt2Sb", "space_group": "C2/m", "property": "Bader charges", "method": {"name": "r²SCAN, with Bader's analysis of the density", "program": "our DFT code", "known_error": "In our tests on over 100 crystals, our DFT code's and VASP's mean charges of an element differed by 0.01 e in the median, and by about 0.3 e at most, in perchlorates, where our DFT code's match a calculation with all the electrons."}, "notes": ["Sites are numbered by element in the order of the structure's list, and are given only where an element's atoms differ by 0.05 e or more.", "A Bader charge is not an oxidation state: in a salt it's usually smaller, and in an alloy it also counts how the atoms share the space.", "Our own script averages the atoms' charges, and gives any maximum of the density on a bond between two like atoms of a non-metal or metalloid to those atoms.", "Electrons between the atoms, as in an electride, count as an atom's unless the density has a maximum there.", "The values leave out spin–orbit coupling."], "structure": {"cell": {"a": 11.214, "b": 3.769, "c": 5.534, "beta": 109.11}, "sites": [["Pt", "4i", 0.0352, 0, 0.2681], ["Pt", "4i", 0.368, 0, 0.3217], ["Sb", "4i", 0.3177, 0, 0.8214]], "relaxed_in": "r²SCAN", "starting_structure": "a calculated one from the Alexandria database"}, "values": {"mean_charges_e": {"Pt": -0.45, "Sb": 0.9}, "charges_of_unlike_sites_e": {"Pt1": -0.37, "Pt2": -0.53}, "mean_basin_volumes_Å3": {"Pt": 18.8, "Sb": 17.6}}, "ground_state": {"method": "r²SCAN", "program": "our DFT code", "energy_above_hull_meV_per_atom": 64, "magnetic_order": "none"}, "notes_on_the_results": {"notes": ["The remaining notes are on the crystal's structure and ground state.", "Another structure of this formula, one built by analogy with a form of PtSnSb, in space group Aea2, lies 59 meV per atom below the crystal."]}, "run_times": {"this_property": ["Our DFT code, r²SCAN single point with Bader charges (6 atoms, 972 k-points): 9 s on 16 vCPUs (Intel Xeon)."]}}